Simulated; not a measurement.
{"material": "amorphous Si₅₂Ca₂₉P₁₁B₈ oxide", "nominal_atomic_percent": {"B": 2.94, "Ca": 10.64, "O": 63.3, "P": 4.04, "Si": 19.08}, "how_its_cells_were_made": "The learned potential PET-MAD-S 1.6 cooled 6 melts of about 100 atoms (starting temperature 3800 to 4400 K) at 100 to 120 K/ps, with its pressure corrected to DFT's, to 45% of their starting temperature, and then to 300 K in a few ps. VASP, in r²SCAN+rVV10 without spin, then relaxed each glass's atoms and volume at 0 K. Springs kept the hot anions from pairing. So fast a quench leaves more disorder than a real glass has, and the composition may really crystallise or unmix.", "cell": "Number 6 of 6. One cell's values scatter about the glass's.", "atoms_in_the_cell": {"B": 4, "Ca": 10, "O": 64, "P": 4, "Si": 19}, "structure": {"method": "A learned potential's quench, last relaxed in r²SCAN+rVV10 by our DFT code.", "cubic_cell_side_angstrom": 11.212, "positions_angstrom": {"B": [[4.73, 2.93, 3.73], [3.76, 0.61, 0.2], [6.92, 7.05, 3.45], [8.68, 1.77, 1.31]], "Ca": [[10.02, 7.86, 5.74], [2.28, 6.78, 4.79], [3.34, 8.65, 1.71], [10.46, 6.46, 2.0], [3.14, 3.03, 6.5], [7.02, 7.81, 7.7], [5.26, 5.76, 10.53], [1.4, 0.73, 1.5], [3.54, 0.01, 4.58], [9.66, 10.16, 0.22]], "O": [[3.19, 1.88, 0.35], [7.83, 11.0, 4.07], [0.67, 3.17, 9.82], [6.15, 5.34, 6.02], [10.47, 9.97, 9.47], [5.19, 3.76, 0.18], [9.49, 7.74, 0.5], [5.55, 4.06, 3.76], [7.25, 9.75, 8.75], [7.62, 5.6, 0.41], [6.85, 7.93, 0.13], [10.13, 3.77, 6.31], [4.36, 2.21, 4.8], [3.53, 7.22, 10.96], [7.99, 8.85, 5.73], [10.46, 5.26, 8.93], [5.26, 0.14, 7.98], [3.86, 2.16, 8.52], [9.58, 1.63, 4.84], [1.81, 5.59, 9.65], [3.31, 10.81, 0.92], [0.09, 9.82, 1.74], [8.23, 3.04, 1.54], [9.87, 1.88, 9.06], [5.44, 9.08, 1.88], [2.81, 4.35, 1.08], [10.04, 4.75, 0.69], [8.21, 3.55, 10.19], [7.72, 10.02, 1.28], [5.34, 6.13, 8.35], [5.74, 7.4, 3.98], [10.38, 10.49, 4.0], [7.35, 1.29, 8.93], [8.81, 6.43, 7.0], [2.97, 11.01, 8.83], [7.51, 5.86, 3.78], [2.39, 0.6, 6.35], [0.23, 0.96, 10.83], [1.09, 9.73, 7.61], [7.39, 0.12, 6.59], [1.3, 6.58, 0.8], [3.15, 6.56, 2.7], [1.02, 5.13, 2.87], [0.99, 2.38, 2.77], [3.52, 5.42, 6.28], [4.25, 2.58, 2.49], [8.62, 1.2, 0.05], [5.68, 9.93, 5.09], [7.56, 7.84, 2.52], [0.3, 6.1, 5.77], [1.19, 4.2, 7.52], [0.83, 1.16, 8.33], [10.67, 7.74, 8.07], [7.82, 3.58, 4.99], [4.99, 7.69, 6.39], [1.29, 8.21, 9.86], [9.3, 0.98, 2.25], [3.49, 8.76, 4.43], [4.71, 0.51, 10.36], [1.64, 10.49, 3.49], [10.18, 3.94, 3.74], [0.28, 8.29, 3.78], [8.43, 6.89, 9.46], [1.25, 3.74, 5.04]], "P": [[6.84, 8.85, 1.46], [4.21, 0.76, 8.91], [0.35, 9.73, 3.24], [0.11, 1.73, 9.57]], "Si": [[4.89, 6.04, 6.82], [8.23, 7.04, 11.07], [6.71, 4.7, 4.67], [6.91, 11.14, 8.13], [0.72, 4.6, 9.03], [4.96, 8.45, 4.94], [3.98, 3.2, 0.99], [0.34, 4.56, 6.16], [8.58, 4.24, 0.43], [2.21, 5.62, 1.83], [1.79, 11.19, 7.67], [0.25, 8.96, 8.84], [8.43, 2.0, 9.84], [2.02, 6.94, 10.54], [9.26, 0.46, 3.78], [9.38, 3.23, 4.98], [7.28, 10.24, 5.39], [9.6, 6.5, 8.35], [0.58, 3.67, 3.51]]}}, "density": {"method": "The volume that VASP's r²SCAN+rVV10 gave after the learned potential's quench.", "known_error": "It was 4% from the measured density (root mean square) in 45 oxide glasses and dense films.", "g_per_cm3": 2.5}, "thermal_conductivity": {"method": "Calculated by the harmonic theory of Allen and Feldman, in r²SCAN+rVV10 without spin, by our plane-wave PAW DFT code. That relaxed the cell's atoms again at its volume, to 0.003 eV/Å, and found its force constants by perturbation theory, at 500 eV and Γ. They were interpolated to 4×4×4 wavevectors, with the long-ranged forces of the Born charges. A mode's diffusivity sums its couplings to the others by the heat flux, and we gave that sum's delta function a Gaussian's standard deviation of 1.4 meV, which is four spacings of the lower half of the modes. The modes have Bose–Einstein statistics, and the structure is frozen at every temperature. Anharmonicity, the long free paths of sound waves, any electrons' heat and a film's interfaces are left out.", "known_error": "It usually reads low, and it failed its check on films. For about 55 bulk oxide glasses at room temperature, it gave a median 0.8 of the measured value, and 0.65 to 1.1 for eight in ten. About a quarter of those were measured as diffusivities, which we multiplied by our own heat capacities. For 19 oxide and nitride films the median was 0.8 too, but that range was 0.5 to 1.6, and it predicted the changes between one laboratory's films no better than assuming none. In–Zn and In–Ga–Zn oxides read 0.45 to 0.75, and no oxide of Hf or Zr could be checked. Other temperatures are nearly unchecked, and the cold values can be much lower still, as Si₃N₄'s was at 100 K.", "at_300_k_w_per_m_k": 0.686, "along_x_y_and_z_at_300_k_w_per_m_k": [0.601, 0.789, 0.666], "by_temperature_w_per_m_k": {"100 K": 0.376, "150 K": 0.501, "200 K": 0.584, "250 K": 0.642, "300 K": 0.686, "400 K": 0.745, "500 K": 0.783, "600 K": 0.808}}, "dielectric_response": {"method": "Perturbation theory in r²SCAN+rVV10 by our DFT code, on a shifted 2×2×2 mesh, with the ions' part from the harmonic modes at Γ. One soft mode can dominate that part in a cell.", "known_error": "These weren't themselves checked against measurements. In 356 oxide cells both constants were a median 2% above those of a method in VASP, whose static constant erred by about 25% against measured oxides. That one was 1.6 to 1.8 times too high for five of nine films with much La or Zr, and only 0.4 to 0.6 of the four highest measured constants, those of Nb₂O₅, SrTa₂O₆, LaLuO₃ and a bismuth borate.", "electronic_dielectric_constant": 2.41, "static_dielectric_constant": 5.79, "mean_born_charges_e": {"B": 2.18, "Ca": 2.35, "O": -1.65, "P": 3.45, "Si": 3.15}}, "run_times": ["r²SCAN+rVV10 relaxation, perturbation theory with a field and Allen–Feldman sums in our DFT code (101 atoms): 509 s on 16 vCPUs (AMD EPYC)."]}